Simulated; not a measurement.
{"formula": "Ag2In5", "space_group": "I4/mmm", "property": "relaxed structure and formation energy", "method": {"name": "r²SCAN", "program": "dft", "known_error": "On alloys and other crystals with few anions or none in our tests, it missed measured formation enthalpies by 0.05 eV per atom and volumes by 1.5% on average. Its competing phases and elements may have used any of our builds. Put on one zero, their energies agreed within 0.13 meV per atom in nine of ten, but about one magnetic run in fifty ended in another state."}, "notes": ["DFT took every step of the relaxation. No distortion of lower symmetry was looked for, except any that an order of spins or orbitals brings, so the crystal may be unstable against one.", "The hull is built from a list of measured and predicted phases of these elements, in the same method. Most of those were relaxed by a learned potential and then loosely by DFT, which in a few left the potential's cell as it was.", "In our tests the cohesive energies of 22 transition metals missed by 0.4 eV per atom on average, and a compound carries its elements' errors in proportion.", "The states at the Fermi level are averaged over about 0.1 eV.", "A label such as In1 counts that element's sites, in the structure's order.", "The formation energy is relative to fcc Ag and tetragonal In.", "Our list of phases has no other structure of this formula, so none was compared."], "caution": "Some of these results are doubtful; see the notes after them.", "structure": {"cell": {"a": 3.396, "c": 28.316}, "sites": [["Ag", "4e", 0, 0, 0.2772], ["In", "2a", 0, 0, 0], ["In", "4e", 0, 0, 0.161], ["In", "4e", 0, 0, 0.4185]], "relaxed_in": "r²SCAN", "before_relaxation": {"source": "a calculated one from the Alexandria database", "space_group": "I4/mmm", "cell": {"a": 3.464, "c": 28.044}, "sites": [["Ag", "4e", 0, 0, 0.2775], ["In", "2a", 0, 0, 0], ["In", "4e", 0, 0, 0.1605], ["In", "4e", 0, 0, 0.4186]]}}, "values": {"formation_energy_eV_per_atom": 0.013, "energy_above_hull_meV_per_atom": 70, "cohesive_energy_eV_per_atom": 2.52, "band_gap_eV": 0.0, "states_at_fermi_level_per_eV_per_atom": 0.38, "unenhanced_sommerfeld_coefficient_mJ_per_K2_per_mol_of_atoms": 0.89, "density_g_per_cm3": 8.03, "volume_Å3_per_atom": 23.33, "magnetic_order": "none", "dimensions_of_bonding": 3, "is_polar": false, "nearest_neighbours_Å": {"Ag–Ag": 2.85, "Ag–In": 2.97, "In–In": 3.29}, "neighbours": {"Ag": "8 Ag (4 at 2.85 and 4 at 3.40 Å) and 5 In (4 at 2.97 and 1 at 3.29 Å)", "In1": "12 In (8 at 3.33 and 4 at 3.40 Å) [cuboctahedron]", "In2": "5 Ag (4 at 2.97 and 1 at 3.29 Å) and 8 In (4 at 3.29 and 4 at 3.40 Å)", "In3": "12 In (4 at 3.29, 4 at 3.33 and 4 at 3.40 Å) [cuboctahedron]"}, "lowest_mixture_of_other_formulas": [{"formula": "AgIn2", "space_group": "Fm-3m", "share_of_atoms": 0.857, "formation_energy_eV_per_atom": -0.066, "structure_is_by_analogy": true}, {"formula": "In", "share_of_atoms": 0.143}], "energy_above_that_mixture_meV_per_atom": 70}, "notes_on_the_results": {"notes": ["In a separate calculation of its elastic constants at 0 K, a strain lowered the structure's energy, so it came out mechanically unstable. These values are for it undistorted.", "Started from a learned potential's guess instead, DFT relaxes the crystal into another form, which isn't clearly lower.", "The AgIn₂ in the mixture lies 19 meV per atom below a measured form, which is in space group I4/mcm (COD 1509415).", "The relaxed crystal is itself among the listed phases, one from Alexandria.", "No moments survive from a start with parallel spins."]}, "run_times": {"relaxation_and_ground_state": ["The learned potential PET-MAD, first guess at the structure, which DFT may not use (7 atoms): 15 s on 4 vCPUs (AMD EPYC).", "r²SCAN single point, 6 runs (7 atoms): from 6 s (49 k-points, spin-polarised) to 12 s (256 k-points, spin-polarised, light settings) on 4 vCPUs (AMD EPYC), summing to 50 s.", "r²SCAN relaxation, 5 runs (7 atoms): from 9 s (81 k-points, 4 steps) to 27 s (288 k-points, 12 steps) on 4 vCPUs (AMD EPYC), summing to 86 s.", "r²SCAN relaxation, 2 runs (7 atoms): 15 s (512 k-points, 9 steps) and 15 s (675 k-points, 7 steps) on 16 vCPUs (AMD EPYC).", "r²SCAN single point with band energies (7 atoms, 256 k-points, bands at 151 k-points): 23 s on 4 vCPUs (AMD EPYC).", "Together these used 20 vCPU-minutes."]}}